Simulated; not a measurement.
{"fragment": "CH3C(CH)NC(CH3)O", "formula": "C5H7NO", "face": "Cu(111)", "about": "Part of a network of reactions for the thermal atomic layer deposition of Cu on itself. The slab was cut from the crystal at rev-vdW-DF2's lattice (a = 3.608 Å), and is 6.2 Å thick, with its lowest 50% of atoms held. In rev-vdW-DF2's tests of this slab with Cl, CO and an adatom, a finer k-mesh than the energies' moved an energy of adsorption by up to 0.02 eV (1.4%), a wider cell (where the site was the same) by 0.03 eV (2.2%), and more held layers by 0.04 eV (3.0%), where the percentages are of those energies' mean size.", "method": "Plane-wave PAW DFT. rev-vdW-DF2 made the structures and vibrations, from starts that learned potentials proposed, and r²SCAN+rVV10, optB88-vdW and RPBE are single points on those structures. optB88-vdW is close kin to rev-vdW-DF2, so their agreement shows little, and RPBE has no dispersion, so it binds large fragments too weakly. A star marks what is adsorbed. Each fragment is alone in its cell on a clean face, where a film that grows is crowded and rough. Energies are electronic, with no zero-point energy unless they say so. The slab is Cu64, with its lowest 32 atoms held, in a cell of 0.90 nm² by 25 Å, with a dipole correction. Its k-mesh is 2×2 shifted for structures and 4×4 shifted for energies, which are extrapolated from a Gaussian smearing of 0.2 eV. Each energy had a search for lower electronic states. rev-vdW-DF2's also tested for a magnet, and the other methods have spin only where it found one. Free molecules and solids were relaxed in rev-vdW-DF2 too, in cells and meshes of their own, and each method has one cutoff for them and the slab. Atoms count as bonded within 1.22 times the sum of their covalent radii plus 0.1 Å, and hollows of different stacking aren't told apart. Wavenumbers are with the slab held still, so by the reduced mass the stretch of a bond to one of its atoms is too low, by up to about half where that atom is much the lighter.", "search": "The learned potential PET-MAD relaxed 112 starts, which were made by docking it at random sites. It then tried 96 changes to the lowest. Another learned potential relaxed 144 more starts. DFT relaxed 5 of the proposed structures.", "known_errors": ["Against 9 binding energies of H, O and small molecules on Ru, Rh and Ir, derived from measurements, the mean absolute error was 0.33 eV (29% of the mean size) in rev-vdW-DF2, 0.49 (43%) in r²SCAN+rVV10, 0.33 (29%) in optB88-vdW and 0.29 (25%) in RPBE. In rev-vdW-DF2, all of them were too strong. RPBE's error is mostly that of NH₃ and two alkanes, which it binds too weakly or not at all. In rev-vdW-DF2, 7 differences between them of over 0.2 eV (0.61 on average) were 25% off, and 100% had the right sign. So rev-vdW-DF2 missed our pass mark (0.2 eV and 25%, with differences under 50% off and 85% right in sign). Trends between faces are barely tested. No measured case had a halogen, a precursor or a large ligand, or was on Mo or a compound.", "A random 75 early fragments were searched again, about three times as hard and from another seed. In rev-vdW-DF2 that found a state over 0.1 eV lower (3% of a mean formation energy) in 6 of them, by at most 0.8 eV. The larger ones among them had had about 50 to 65 starts on PET-MAD, where later ones have 112."], "first_starts_that_became_something_else_on_PET-MAD": {"cyclo[C(CH3)CHN(C(CH3)(O))]*": 1, "cyclo[C(CH3)CHOC(CH3)N]*": 1}, "formation_energy_eV": {"reaction": "5 CH4(g) + NH3(g) + H2O(g) → CH3C(CH)NC(CH3)O* + 9 H2(g)", "rev-vdW-DF2": 5.53, "r²SCAN+rVV10": 5.88, "optB88-vdW": 5.37, "RPBE": 7.66, "range": "2.29 eV, 37% of their mean size (0.51 eV without RPBE)", "signs": "agree"}, "in_rev-vdW-DF2": {"bonded": "C to 2 Cu; N to 1 Cu; O to 1 Cu", "bonds_to_the_slab_Å": {"C1–Cu(s)": [1.98, 2.1], "N8–Cu(s)": [2.0], "O14–Cu(s)": [2.01]}, "own_bonds_Å": {"C1–C3": 1.39, "C3–C4": 1.51, "C3–N8": 1.39, "N8–C9": 1.34, "C9–C10": 1.51, "C9–O14": 1.27}, "bader_charge_e": -0.82, "bader_charges_e": {"C1": -0.36, "C3": 0.39, "C4": 0.03, "N8": -1.19, "C9": 1.28, "C10": 0.02, "O14": -1.13}, "work_function_eV": {"clean": 5.02, "with_it": 3.89}, "d_band_centre_of_the_bonded_atoms_when_clean_eV": -2.44, "largest_move_of_a_slab_atom_Å": 0.11, "wavenumbers_cm-1": "34 73 90 111 157 174 205 229 234 279 298 392 503 527 562 621 637 789 796 943 994 1005 1007 1017 1131 1283 1339 1351 1354 1380 1411 1426 1432 1446 1474 2948 2955 2963 3004 3031 3037 3057", "poses_and_their_eV_above_it_on_the_structures_mesh": [["C to 2 Cu; N to 1 Cu; O to 1 Cu", 0.0], ["C to 2 Cu; N to 1 Cu; O to 1 Cu", 0.04]], "structure_Å": "C1 0.00 0.00 1.64; H2 -0.83 0.50 2.17; C3 1.15 -0.05 2.43; C4 1.20 0.73 3.72; H5 0.38 1.46 3.75; H6 1.10 0.08 4.61; H7 2.15 1.28 3.82; N8 2.28 -0.70 1.96; C9 3.35 -1.10 2.66; C10 3.33 -1.35 4.15; H11 4.11 -2.08 4.37; H12 2.36 -1.72 4.49; H13 3.56 -0.42 4.70; O14 4.44 -1.39 2.07; Cu(s) 0.85 1.08 0.05; Cu(s) -0.39 -1.20 0.11; Cu(s) 2.20 -1.20 0.02; Cu(s) 4.76 -1.19 0.10"}, "run_times": ["a search for a fragment's poses with the learned potential PET-MAD (78 atoms): 1,261 s on 16 vCPUs (Intel Xeon).", "relaxations with a learned potential, and not DFT (78 atoms): 27 s on one shared H100.", "rev-vdW-DF2 relaxation of a slab, 6 runs (64 to 78 atoms): 33 to 272 s each on 16 vCPUs (AMD EPYC, Intel Xeon).", "rev-vdW-DF2 single point on a slab, with a search for lower electronic states, 3 runs (64 to 78 atoms): 22 to 509 s each on 16 vCPUs (AMD EPYC, Intel Xeon).", "r²SCAN+rVV10 single point on a slab, with a search for lower electronic states, 2 runs (64 to 78 atoms): 210 to 917 s each on 16 vCPUs (AMD EPYC, Intel Xeon).", "optB88-vdW single point on a slab, with a search for lower electronic states, 2 runs (64 to 78 atoms): 73 to 154 s each on 16 vCPUs (Intel Xeon).", "RPBE single point on a slab, with a search for lower electronic states, 2 runs (64 to 78 atoms): 50 to 61 s each on 16 vCPUs (AMD EPYC).", "rev-vdW-DF2 force constants of an adsorbate by finite differences in the DFT code, 3 runs (78 atoms): 480 to 1,236 s each on 16 vCPUs (AMD EPYC, Intel Xeon)."]}